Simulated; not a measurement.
{"formula": "Pu2OSeBr2", "space_group": "Pmc2_1", "property": "refractive index and optical absorption", "method": {"name": "r²SCAN+rVV10 by independent particles, moved to HSE06's gap, without excitons, local fields, phonons or spin–orbit coupling", "program": "dft", "known_error": "We have no test on magnets, and in our tests on 54 other crystals with direct gaps over 1.2 eV, it missed the refractive index measured below the gap by 3% on average."}, "notes": ["Spin–orbit coupling, which is left out, splits a partly filled f shell, and may change the gap and this spectrum markedly.", "The onsets share the error of HSE06's gap. We have no test on such magnets, and in our tests on four magnetic dioxides of actinides HSE06 missed the measured gap by 0.3 eV on average.", "Coordinates of k are in the reciprocal axes of the conventional cell.", "The remaining notes are on the crystal's structure and ground state.", "A partly filled 5f shell has several states in r²SCAN, and a calculation can end in one that is up to 0.1 eV per atom above the lowest, with another gap and another ranking of the magnetic orders.", "r²SCAN puts the filled 5f levels of plutonium too high and the empty ones too low, so the real gap may be much wider than r²SCAN's, as it was by 1.5 to 2 eV in our tests of three dioxides.", "r²SCAN+rVV10 can choose the wrong magnetic order, or give one to a crystal that really has none."], "caution": "Some of these results are doubtful; see the notes after them.", "values": {"refractive_index_at_long_wavelengths": 2.32, "electronic_permittivity": 5.4, "refractive_index_at_589_nm": 2.79, "refractive_index_at_589_nm_by_polarisation": {"along a": 2.92, "along b": 2.33, "along c": 3.07}, "birefringence_at_long_wavelengths": 0.176, "birefringence_at_589_nm": 0.733, "abbe_number": null, "onset_of_direct_absorption_at_1_per_μm_eV": 1.94, "onset_above_band_gap_eV": 0.03, "onset_of_direct_absorption_at_10_per_μm_eV": 2.1, "direct_absorption_at_589_nm_per_μm": 10, "efficiency_of_an_ideal_solar_cell_0.5_μm_thick_by_direct_absorption_percent": 23.6}, "structure": {"cell": {"a": 4.04, "b": 10.531, "c": 7.517}, "sites": [["Pu", "2a", 0, 0.0643, 0], ["Pu", "2b", 0.5, 0.2336, 0.4009], ["O", "2a", 0, 0.1264, 0.3531], ["Se", "2b", 0.5, 0.0698, 0.7073], ["Br", "2a", 0, 0.4018, 0.5553], ["Br", "2b", 0.5, 0.2903, 0.0307]], "relaxed_in": "r²SCAN+rVV10", "starting_structure": "a calculated one from the Alexandria database"}, "ground_state": {"method": "r²SCAN+rVV10", "program": "dft", "energy_above_hull_meV_per_atom": 74, "magnetic_order": "ferromagnetic", "kind_of_order_is_decided_in_this_method": false}, "notes_on_the_results": {"notes": ["Every transition is moved up by 1.41 eV, which makes the least direct gap 1.94 eV, as in HSE06. The band gap in HSE06 is 1.91 eV, and without phonons nothing is absorbed between the two.", "The transition across r²SCAN+rVV10's least direct gap, at the zone-boundary point k = (0.5, 0, 0), is weak: its Kane energy 2|p|²/m is 0.03 eV, as a mean over polarisations (0.08 along a, 0.00 along b and 0.00 along c). That is summed over the 2 transitions within about 0.03 eV of the lowest. No transition at that point up to 3.0 eV higher has a mean Kane energy of 1 eV.", "Some polarisation reaches 1 per μm at 1.94 eV, and at 2.04 eV all of them do, a spread of 0.10 eV. By axis, it is first reached at 1.94 eV along a, 1.96 eV along b and 2.04 eV along c.", "Up to 9 eV, the mean ε₂, smoothed by 0.1 eV, has peaks of 2.9 at 2.6 eV and 5.9 at 8.6 eV.", "Light of 589 nm lies above the direct gap, so the index there is the real part of a complex one, which we haven't tested and which can change fast with the wavelength. The mean index doesn't rise from 656 nm to 486, where it is 2.73 and 2.46, so it has no Abbe number.", "Sunlight (AM1.5G) offers 16.8 mA/cm² above the band gap of 1.91 eV, of which a film 500 nm thick on a mirror, with no reflection at its front, absorbs 15.9. With only the radiative loss of a perfect absorber with that gap, a film's efficiency would be 23.6%. That is as uncertain as the absorption near the edge.", "The shift exceeds the gap that it corrects, so the strength of the absorption near the edge is uncertain. Where that absorption is strong, the index is uncertain too, even at long wavelengths. In a magnet one shift for all transitions is crude, and those within an ion's own shell, which colour many such crystals, are missing. Local fields would lower the index and the absorption most for light polarised perpendicular to its layers. In our tests on four layered semiconductors, that index less the one within the layers was 0.2 to 0.6 too high, so a large birefringence may be half the real one, and a small one many times too small or of the wrong sign. With Pu, spin–orbit coupling could lower the edge by anything from almost nothing to about 1.2 eV, and no value from this spectrum is corrected for that. If p, d or f levels of Pu form a band edge, spin–orbit coupling mixes them, which can brighten a weak or forbidden transition, though not one that parity forbids, and can shrink the spread between polarisations. r²SCAN+rVV10 misplaces the f levels of Pu, so the transitions from or to them are unreliable.", "The remaining notes are on the crystal's structure and ground state.", "The ground state's moments on plutonium are the spins alone, without the orbital moments that spin–orbit coupling brings. The real moments on plutonium, and their order, may be quite different, or they may vanish.", "The magnetic order is undecided, since the lowest states are too close to rank with confidence."]}, "run_times": {"this_property": ["HSE06 single point with band energies, 2 runs (12 atoms, 30 k-points, bands at 6 k-points, spin-polarised): 4.5 to 14 min each on 16 vCPUs.", "PBEsol+U single point, 2 runs (12 atoms, 8 k-points, spin-polarised): 20 to 28 s each on 4 vCPUs (AMD EPYC).", "PBEsol+U search for the lowest filling of the orbitals (12 atoms, 8 k-points, spin-polarised, light settings): 2.3 min on 4 vCPUs (AMD EPYC).", "r²SCAN+rVV10 single point with independent-particle optics, 2 runs (12 atoms, 288 k-points, spin-polarised): 3.8 min (1 k-point for the optics, 67 empty bands) and 17 min (106 empty bands, k·p interpolation between the k-points) on 16 vCPUs (AMD EPYC).", "Together these used 11 vCPU-hours."]}}